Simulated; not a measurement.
{"formula": "La3MnS6", "space_group": "Cmc2_1", "property": "electronic permittivity and Born charges", "method": {"name": "HSE06 perturbation theory, with the ions held, on the structure from r²SCAN+rVV10, in its magnetic order", "program": "dft", "known_error": "In our tests of HSE06 on 15 magnetic insulators, beside four in which it gave no value or didn't finish, the electronic permittivity was typically 6% from the measured one, and no crystal's mean error was much over 10%, except in two compounds of Eu, whose values were 20 and 51% too high."}, "notes": ["HSE06, or a U, can also open a gap in a crystal that is really a metal, and an insulator's response then doesn't apply to it.", "The indices and the reflectance, at normal incidence, hold well below the gap and above the vibrations, and the polarisability is by Clausius and Mossotti's relation. A single permittivity is a mean over directions, and the single index and the reflectance follow from the mean electronic permittivity. The principal indices are listed lowest first, and the birefringence is their spread.", "Tensors have x along a and y in the plane of a and b, and a Born tensor is that of the atom at its site's listed position, with a row for each direction of the field. An element's sites are numbered in the structure's order.", "The structure's stability wasn't tested in HSE06.", "The remaining notes are on the crystal's structure and ground state.", "r²SCAN+rVV10 can give a metal moments that are too large, or that the real one lacks, and can choose the wrong order."], "caution": "Some of these results are doubtful; see the notes after them.", "structure": {"cell": {"a": 10.924, "b": 13.968, "c": 6.795}, "sites": [["La", "4a", 0, 0.1036, 0], ["La", "8b", 0.1828, 0.4001, 0.0635], ["Mn", "4a", 0, 0.3035, 0.6048], ["S", "4a", 0, 0.2802, 0.2676], ["S", "4a", 0, 0.4603, 0.7443], ["S", "8b", 0.1574, 0.2384, 0.7742], ["S", "8b", 0.1617, 0.0203, 0.2831]], "relaxed_in": "r²SCAN+rVV10", "starting_structure": "a calculated one from the Alexandria database"}, "values": {"electronic_permittivity": 6.86, "refractive_index": 2.62, "principal_refractive_indices": [2.395, 2.654, 2.79], "birefringence": 0.396, "reflectance_below_the_gap": 0.2, "electronic_polarisability_Å3_per_formula_unit": 40.9, "electronic_permittivity_tensor": [[7.79, 0, 0], [0, 5.73, 0], [0, 0, 7.05]], "born_charges_e": [{"site": "La1", "mean": 3.82, "tensor": [[2.99, 0, 0], [0, 4.07, -0.46], [0, -0.27, 4.39]]}, {"site": "La2", "mean": 4.29, "tensor": [[4.75, 0.49, 0.91], [0.28, 3.89, -0.07], [-0.28, 0.04, 4.22]]}, {"site": "Mn", "mean": 2.24, "tensor": [[1.78, 0, 0], [0, 1.73, 0.29], [0, 0.91, 3.22]]}, {"site": "S1", "mean": -2.93, "tensor": [[-2.49, 0, 0], [0, -2.21, 0.2], [0, -0.04, -4.1]]}, {"site": "S2", "mean": -2.3, "tensor": [[-1.76, 0, 0], [0, -2.84, 0.25], [0, 0.19, -2.29]]}, {"site": "S3", "mean": -2.07, "tensor": [[-2.21, 1.14, -0.31], [0.23, -2.09, -0.28], [0.07, -0.2, -1.91]]}, {"site": "S4", "mean": -2.63, "tensor": [[-2.8, -0.22, -0.31], [-0.05, -2.17, -0.11], [-0.26, -0.12, -2.93]]}]}, "ground_state": {"method": "r²SCAN+rVV10", "program": "dft", "energy_above_hull_meV_per_atom": 96, "magnetic_order": "ferromagnetic", "kind_of_order_is_decided_in_this_method": false}, "notes_on_the_results": {"notes": ["The crystal has no gap in r²SCAN+rVV10, and a separate run found one of 0.62 eV in HSE06.", "Where the gap without exact exchange is narrow or closed, as it is here, HSE06's electronic permittivity can be far off.", "The remaining notes are on the crystal's structure and ground state.", "The magnetic order is undecided, since the lowest states are too close to rank with confidence.", "The ground state's bands, in r²SCAN+rVV10, touch or overlap only slightly, and that functional can close a real gap."]}, "run_times": {"this_property": ["HSE06 single point (20 atoms, 16 k-points, spin-polarised): 2.2 min on 16 vCPUs (Intel Xeon).", "HSE06 DFPT permittivity and Born charges with their ground state (20 atoms, 16 k-points, further k-points of its own for the field's response, spin-polarised): 27 min on 32 vCPUs (Intel Xeon).", "Together these used 15 vCPU-hours."]}}